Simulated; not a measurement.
{"formula": "LiHo3Ge2O8F2", "space_group": "C2/c", "property": "point defect", "of": {"defect": "Co on Li's site"}, "method": {"name": "r²SCAN supercell at one k-point, searched from several starting structures in PBEsol, corrected for its size, and set against HSE06's band edges", "program": "VASP 6.6.1, with our DFT code for the band edges and the permittivity, and pydefect 0.10.1 for the correction", "known_error": "Twenty-nine levels of Ti to Cu, nearly all in tetrahedral semiconductors, were 0.2 eV from measured ones on average, but both in gaps of over 3.5 eV were 0.8 too high; formation energies were 0.5 eV off for Schottky and Frenkel pairs, nearly all in halides, and a like calculation of neutral oxygen vacancies was 0.8 eV off."}, "notes": ["Charges from +4 to −4 were calculated, in a supercell of 96 atoms whose images lie 11.6 Å apart. There, at one mean-value k-point, away from Γ, VASP relaxed 49 defect structures with PBEsol, and then, with r²SCAN, the best at each charge that the defect held. A relaxation stops, often at its first step in the second functional, once it is predicted to gain under 4 meV more in the first or 8 meV in the second, and that gain is counted. One that runs out of steps may have up to 50 meV left. The size correction (after Kumagai and Oba) uses a static permittivity of 11.4 to 16.5 by axis.", "Only the nearest neighbours are listed, so longer bonds may be left out.", "The remaining notes are on the crystal's structure and ground state.", "Ho is calculated as trivalent, with its 4f electrons held in the core, so their moment and levels are left out. Its PAW file is pslibrary's, regenerated with an added f projector that was set by agreement with VASP.", "The gap in r²SCAN is usually too narrow, but the 4f levels that are left out, above all Pr's and Tb's, can really lie inside a wide gap, and make the real one narrower still."], "caution": "Some of these results are doubtful; see the notes after them.", "structure": {"cell": {"a": 17.533, "b": 5.04, "c": 11.574, "beta": 130.71}, "sites": [["Li", "4c", 0.25, 0.25, 0], ["Ho", "4e", 0, 0.7104, 0.25], ["Ho", "8f", 0.1212, 0.2939, 0.1496], ["Ge", "8f", 0.1455, 0.2645, 0.4901], ["O", "8f", 0.0329, 0.4229, 0.4283], ["O", "8f", 0.1321, 0.0796, 0.9756], ["O", "8f", 0.1556, 0.4313, 0.3665], ["O", "8f", 0.2285, 0.4055, 0.6712], ["F", "8f", 0.0701, 0.0929, 0.6676]], "relaxed_in": "r²SCAN", "starting_structure": "a measured one from the Crystallography Open Database"}, "values": {"stable_charges": null, "transition_levels": null, "formation_energy_with_fermi_level_at_valence_band_top_eV": null, "formation_energy_with_fermi_level_in_mid_gap_eV": null}, "ground_state": {"method": "r²SCAN", "program": "our DFT code", "energy_above_hull_meV_per_atom": 7, "magnetic_order_without_4f_moments": "none"}, "notes_on_the_results": {"notes": ["The band edges are HSE06's, by our DFT code, 6.2 eV apart. Aligned by the mean electrostatic potential, HSE06's valence-band top lies 0.78 eV below r²SCAN's, and its conduction-band bottom 0.32 eV above r²SCAN's, whose gap is 5.08 eV with the supercell's settings. The 4f electrons of Ho are held in the core, so any band edge, level or trapping that they would bring is left out. Unless it is said below, a deep level stays put while those edges move, so its depth changes by that edge's shift.", "The defect's levels aren't settled, since at a charge of +4, −2, −3 and −4 a run didn't finish or didn't settle.", "The study goes on without counting those runs of the defect, so none of the numbers below is settled. That leaves no calculated state at a charge of +4, though one there may be stable. It may lie far lower, so any formation energy below may be far too high, and any charge beyond those that were calculated is a guess. As the Fermi level rises through the gap, the defect's charge goes from +3 to +2, then +1, then 0, then −4. (+3/+2) lies 0.17 eV above the valence-band top and 6.01 eV below the conduction-band bottom. (+2/+1) lies 1.48 eV above the valence-band top and 4.70 eV below the conduction-band bottom. (+1/0) lies 4.46 eV above the valence-band top and 1.71 eV below the conduction-band bottom. (0/−4) lies 5.33 eV above the valence-band top and 0.85 eV below the conduction-band bottom. It takes more than one electron at once (negative U), and there the charge −1 lies 0.22 eV higher, −2 lies 0.38 eV higher and −3 lies 0.08 eV higher.", "At a charge of +2, with two unpaired electrons and 93% of the atoms' spin on one Co, it has 4 O at 1.89 Å, where Li had 4 O at 2.09 Å. At a charge of +1, with three unpaired electrons and 91% of the atoms' spin on one Co, it has 4 O at 2.02 Å, where Li had 4 O at 2.09 Å. At a charge of +3, with three unpaired electrons and 72% of the atoms' spin on one Co, it has 4 O at 1.85 to 1.89 Å, where Li had 4 O at 2.09 Å. At a charge of 0, with two unpaired electrons and 95% of the atoms' spin on one Co, it has 4 O at 2.09 to 2.14 Å, where Li had 4 O at 2.09 Å. At a charge of −4, with two unpaired electrons and 86% of the atoms' spin on one Co, it has 3 O at 1.86 to 2.24 Å and 1 Ge at 2.26 Å, where Li had 4 O at 2.09 Å (of which 1 O is now 2.82 Å away), and lies 1.0 Å off the site, and one O atom has moved 1.2 Å off its site.", "Formation energy, not settled: 0.21 eV with the Fermi level in mid-gap (−4.53 eV at the valence-band top and −1.81 eV at the conduction-band bottom), under the conditions of growth that favour the defect most, with chemical potentials, counted from the elements at 0 K, of 0.00 eV for Co and −2.40 eV for Li, in equilibrium with elemental Co, solid LiF from the Materials Project, solid HoOF from the Materials Project, solid Co₃O₄ from the Materials Project and solid Ho₃O₂F₅ (structure by analogy). Where the energy is below zero, the defect would form until it had moved the Fermi level. These energies put the crystal 7 meV per atom above its competing phases of other formulas, which is within the functional's error, so it is taken as level with them, which narrows the chemical potentials' range or fixes them.", "At a charge of 0 the defect can capture a hole from the valence-band top, which frees 4.46 eV. Its luminescence isn't settled, since its levels aren't, so these numbers are only for information. The atoms then move, by 2.4 amu^½ Å in mass-weighted distance, and give 0.98 eV to phonons, so the emission peaks at 3.49 eV. Of that relaxation, 0.42 eV is the correction for the cell's size, mostly for the ions' polarisation beyond it. The motion and its forces are only those within the cell. By the forces that set off that motion, the phonons' mean energy is 60 meV, and so the Huang–Rhys factor is 16. That makes the band 0.57 eV wide at half its height in the cold, and 0.63 eV at 300 K. The two states' parabolas cross 3.1 eV up, which is the classical barrier to capture without light. Any error in HSE06's gap passes into these energies.", "At a charge of +4, −2, −3 and −4 at least one starting structure didn't settle, or rearranged the whole cell, and is left out. Where Co has a partly filled d or f shell, its levels are less sure, since r²SCAN misplaces such a shell. That near the valence-band top, and at so high a charge, (+3/+2) may not lie in the gap at all, given the error of the correction for the cell's size."]}, "run_times": {"this_property": ["Our DFT code, r²SCAN single point (32 atoms, 24 k-points): 35 s on 4 vCPUs (Intel Xeon).", "Our DFT code, HSE06 single point (32 atoms, 24 k-points): 2.0 min on 16 vCPUs (AMD EPYC).", "Our DFT code, r²SCAN single point with band energies (32 atoms, 72 k-points, bands at 4 k-points): 17 s on 16 vCPUs (Intel Xeon).", "Our DFT code, r²SCAN DFPT Γ-point phonons, permittivity and Born charges with their ground state (32 atoms, 24 k-points, 24-point k-mesh for the field's response in a reduced basis): 26 min on 16 vCPUs (Intel Xeon).", "pydefect, finite-size charge corrections, 47 runs: 2 to 4 s each on 4 vCPUs, summing to 1.9 min.", "Its runs, timed or not, include those on the perfect crystal, and any on an element, but not those behind its hull of competing phases."]}}